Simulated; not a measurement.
{"formula": "TiNi5Pt6", "space_group": "Cmmm", "property": "relaxed structure and formation energy", "method": {"name": "r²SCAN", "program": "dft", "known_error": "On magnetic metals in our tests, it missed measured formation enthalpies by 0.08 eV per atom and volumes by 2% on average. Its competing phases and elements may have used any of our builds. Put on one zero, their energies agreed within 0.13 meV per atom in nine of ten, but about one magnetic run in fifty ended in another state."}, "notes": ["A learned potential took the relaxation's first steps, and DFT finished it. No distortion of lower symmetry was looked for, except any that an order of spins or orbitals brings, so the crystal may be unstable against one.", "The values with spin–orbit coupling rest on a further run, with no atom moved and the spins started along c. All the others leave it out.", "The hull is built from a list of measured and predicted phases of these elements, in the same method. Most of those were relaxed by a learned potential and then loosely by DFT, which in a few left the potential's cell as it was.", "In our tests the cohesive energies of 22 transition metals missed by 0.4 eV per atom on average, and a compound carries its elements' errors in proportion.", "The states at the Fermi level are averaged over about 0.1 eV.", "A label such as Ni1 counts that element's sites, in the structure's order.", "The formation energy is relative to ω-Ti (lower in r²SCAN than its usual form), ferromagnetic fcc Ni and fcc Pt.", "Our list of phases has no other structure of this formula, so none was compared.", "r²SCAN can give a metal moments that are too large, or that the real one lacks, and can choose the wrong order."], "structure": {"cell": {"a": 3.84, "b": 11.496, "c": 7.285}, "sites": [["Ti", "2a", 0, 0, 0], ["Ni", "2d", 0, 0, 0.5], ["Ni", "4i", 0, 0.3321, 0], ["Ni", "4j", 0, 0.3397, 0.5], ["Pt", "4l", 0, 0.5, 0.2469], ["Pt", "8n", 0, 0.1679, 0.2526]], "relaxed_in": "r²SCAN", "before_relaxation": {"source": "a calculated one from the Alexandria database", "space_group": "Cmmm", "cell": {"a": 3.872, "b": 11.543, "c": 7.367}, "sites": [["Ti", "2a", 0, 0, 0], ["Ni", "2d", 0, 0, 0.5], ["Ni", "4i", 0, 0.3329, 0], ["Ni", "4j", 0, 0.3386, 0.5], ["Pt", "4l", 0, 0.5, 0.2481], ["Pt", "8n", 0, 0.1677, 0.2518]]}}, "values": {"formation_energy_eV_per_atom": -0.371, "energy_above_hull_meV_per_atom": 9, "cohesive_energy_eV_per_atom": 5.54, "band_gap_eV": 0.0, "states_at_fermi_level_per_eV_per_atom": 0.8, "unenhanced_sommerfeld_coefficient_mJ_per_K2_per_mol_of_atoms": 1.88, "density_g_per_cm3": 15.61, "volume_Å3_per_atom": 13.4, "magnetic_order": "ferromagnetic", "kind_of_order_is_decided_in_this_method": true, "net_moment_μB_per_formula_unit": 5.07, "formation_energy_with_spin_orbit_eV_per_atom": -0.361, "band_gap_with_spin_orbit_eV": 0.0, "states_at_fermi_level_with_spin_orbit_per_eV_per_atom": 0.82, "dimensions_of_bonding": 3, "is_polar": false, "nearest_neighbours_Å": {"Ni–Pt": 2.61, "Ti–Pt": 2.63}, "neighbours": {"Ti": "8 Pt (4 at 2.63 and 4 at 2.67 Å) and 4 Ni at 2.72 Å [cuboctahedron]", "Ni1": "8 Pt (4 at 2.64 and 4 at 2.66 Å) and 4 Ni at 2.66 Å [cuboctahedron]", "Ni2": "8 Pt (4 at 2.64 and 4 at 2.66 Å), 2 Ni at 2.69 Å and 2 Ti at 2.72 Å [cuboctahedron]", "Ni3": "8 Pt (2 at 2.61, 4 at 2.63 and 2 at 2.67 Å) and 4 Ni (2 at 2.66 and 2 at 2.82 Å) [cuboctahedron]", "Pt1": "6 Ni (2 at 2.61, 2 at 2.64 and 2 at 2.66 Å), 2 Ti at 2.63 Å and 4 Pt at 2.72 Å [cuboctahedron]", "Pt2": "7 Ni at 2.63 to 2.67 Å, 1 Ti at 2.67 Å and 4 Pt (2 at 2.69 and 2 at 2.72 Å) [cuboctahedron]"}, "shortest_distances_of_other_pairs_Å": {"Ti–Ti": 3.84}, "lowest_mixture_of_other_formulas": [{"formula": "Ni3Pt", "space_group": "Pm-3m", "share_of_atoms": 0.333, "formation_energy_eV_per_atom": -0.09, "structure_is_from": "the Materials Project"}, {"formula": "NiPt", "space_group": "P4/mmm", "share_of_atoms": 0.333, "formation_energy_eV_per_atom": -0.132, "structure_is_from": "the Materials Project"}, {"formula": "TiPt3", "space_group": "P6_3/mmc", "share_of_atoms": 0.333, "formation_energy_eV_per_atom": -0.919, "structure_is_from": "the Materials Project"}], "energy_above_that_mixture_meV_per_atom": 9}, "notes_on_the_results": {"notes": ["The relaxed crystal is itself among the listed phases, one from Alexandria."]}, "run_times": {"relaxation_and_ground_state": ["The learned potential PET-OMat, first guess at the structure, which DFT may not use (12 atoms): 6 s on 4 vCPUs (AMD EPYC).", "r²SCAN single point, 5 runs (12 atoms): from 11 s (72 k-points, spin-polarised) to 2.5 min (540 k-points, spin-polarised) on 4 vCPUs, summing to 5.1 min.", "r²SCAN single point, 30 runs (spin-polarised): from 9 s (12 atoms, 300 k-points, light settings) to 2.9 min (24 atoms, 300 k-points) on 16 vCPUs (AMD EPYC), summing to 22 min.", "r²SCAN relaxation (12 atoms, 240 k-points, spin-polarised, 5 steps): 73 s on 4 vCPUs (Intel Xeon Platinum 8259CL).", "r²SCAN relaxation, 2 runs (24 atoms, 180 k-points, spin-polarised): 62 s (4 steps) and 2.7 min (5 steps) on 16 vCPUs (AMD EPYC).", "r²SCAN single point with band energies (12 atoms, 600 k-points, bands at 244 k-points, spin-polarised): 2.4 min on 4 vCPUs (Intel Xeon 6975P-C).", "r²SCAN single point with density of states (12 atoms, 108 k-points, 864-point k-mesh for the density of states, spin-polarised): 49 s on 4 vCPUs (Intel Xeon 6975P-C).", "r²SCAN+SOC single point with density of states (12 atoms, 108 k-points, 864-point k-mesh for the density of states): 15 min on 4 vCPUs (AMD EPYC 7571).", "Together these used 8.4 vCPU-hours."]}}